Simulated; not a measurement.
{"material": "amorphous SiO₂/largely crystalline HfO₂ with an oxide layer of 50% B and 50% Sc", "family": "dipole layers between amorphous silica and largely crystalline hafnia", "design": {"dopant": "B", "codopant": "Sc", "share": 50}, "added_cations_1e14_per_cm2": {"B": 3.63, "Sc": 3.63}, "method": "Learned potentials made this structure. NEP89 quenched the two films, and PET-MAD relaxed them, and then, with every mass set to 25 u, melted the middle of the stack at 5000 K, held it at 3200 K for 4.5 ps, cooled it to 1400 K in 9 ps and then to 100 K, and relaxed it. r²SCAN at 500 eV (PAW, Γ point, dipole correction) then relaxed it for up to 12 steps, towards 0.12 eV/Å. Atoms tagged 0 stayed where the potentials put them, and those tagged 2 moved as one body. The undoped stacks' and crystalline oxides' values were calculated beforehand in the DFT code, with the same PAW files. A threshold shift is the vacuum step of a blank, which is the same stack with a layer of HfO₂, less this stack's.", "check_against_measurements": "This method missed its check: for six elements, differences between mean shifts were 0.32 V off, where 0.25 was allowed and predicting no change gives 0.44. That supports a large change's direction, and not its size. The other quantities are unchecked. No measured shift was compared for B. Measured with Sc alone, in other stacks: −0.05 V for a whole film of its oxide, with fixed charge taken out (Adachi et al., ECS Transactions 11(4), 157, 2007).", "limits": "There is no silicon channel, gate metal or fixed charge, and the layer was put at the interface by hand. The potentials have no explicit long-range electrostatics. PET-MAD's energies favour large dipoles more than r²SCAN's do, so it probably exaggerates differences between layers. The slab's free faces can set its gap. The melt's height is fixed by an assumed volume for each oxide, which the added thickness mostly repeats.", "note": "This is one small glass. Its step scatters from glass to glass by 0.6 to 1.2 V, depending on the layer, so only the mean of many is a prediction. A state's shares are as the DFT code divides it among the atoms, and another division would give other shares.", "zero_of_the_shifts": "The blank only adds HfO₂ to HfO₂, which should shift nothing, yet its vacuum step lies 0.26 ± 0.05 V from that of the stack with no layer, for an unknown cause. So the zero of these shifts is unsure by about that much, and those from the blank were mostly more negative than the measured ones. This layer's mean shift is negative from the blank and positive from the stack with no layer, so the calculation doesn't show which way it moves a threshold.", "threshold_shift_of_all_cells_V": {"mean": -0.208, "standard_error": 0.075, "cells": 126, "mean_from_the_stack_with_no_layer": 0.061}, "r2SCAN": {"vacuum_step_hafnia_less_silica_eV": -1.258, "slab_gap_eV": 3.898, "highest_filled_state_shares": {"Si": 0.0, "O": 0.95, "Hf": 0.03, "Sc": 0.0, "B": 0.02}, "lowest_empty_state_shares": {"Si": 0.0, "O": 0.4, "Hf": 0.6, "Sc": 0.01, "B": 0.0}, "threshold_shift_V": -0.763, "largest_force_left_eV_per_angstrom": 0.089, "dopants": {"B": {"effective_coordination_number": 2.89, "oxygen_bond_angstrom": 1.373, "share_of_its_oxygens_on_Si": 0.17, "share_of_its_oxygens_on_Hf": 0.67}, "Sc": {"effective_coordination_number": 4.51, "oxygen_bond_angstrom": 2.039, "share_of_its_oxygens_on_Si": 0.16, "share_of_its_oxygens_on_Hf": 0.74}}, "Si_O_Si_bridges": 45, "oxygens_on_one_Si": 6, "O_O_bonds": 0}, "structure_from_the_learned_potentials": {"cell_angstrom": [10.5, 10.5, 29.0], "elements": "Si O O Si O O Si O O O O O O O O O O O Si Si O Si O O O O Si Si O O Si O O Si Si O Si O Si Si O O O O Si Si O O O O O O O Si Si O O O Si Si Si O O Si O O O Si O O O Si O Hf Hf O Hf O O O Hf O O Hf O O O O O O Hf Hf Hf O O O O Hf O Hf Hf O O Hf Hf O O Hf O Hf Hf O Hf O Hf O Hf O O O O O Hf O O Hf O O O Hf O O O O O O O O O O O Hf O Hf O O Sc Sc Sc B O B B O O O B O O O Sc O O O", "tags": "11011001011100100110111101100100010001010000011110010010001101101000101011122212211221222112121122221112122112222112111122112212112121122122111211111111111111111111", "positions_angstrom": [[4.473, 9.751, 11.655], [3.416, 6.942, 9.783], [6.627, 9.704, 5.6], [10.31, 0.616, 11.411], [7.183, 6.212, 12.591], [6.718, 4.893, 7.794], [4.509, 2.993, 8.507], [5.878, 2.928, 9.352], [7.6, 8.615, 7.891], [2.98, 2.477, 13.67], [5.011, 5.874, 11.387], [7.249, 10.113, 9.942], [5.556, 5.339, 5.456], [1.045, 4.351, 6.117], [4.255, 9.844, 10.066], [8.348, 3.036, 8.457], [1.243, 9.675, 5.731], [7.33, 4.895, 10.306], [0.88, 6.021, 11.481], [0.204, 8.68, 6.507], [3.944, 8.287, 12.07], [7.285, 0.299, 11.404], [3.663, 0.606, 12.23], [0.81, 7.278, 10.402], [4.457, 6.346, 7.576], [8.831, 0.191, 11.958], [3.7, 6.816, 11.366], [7.862, 9.688, 6.676], [9.864, 2.401, 6.42], [0.668, 4.623, 10.615], [4.021, 10.445, 8.616], [7.293, 3.114, 6.008], [2.915, 6.08, 5.483], [0.895, 3.106, 10.118], [3.371, 5.82, 8.639], [4.822, 3.277, 6.927], [7.117, 3.914, 9.037], [0.446, 9.925, 10.51], [1.555, 5.878, 6.373], [6.592, 6.124, 11.092], [3.652, 4.265, 9.056], [3.831, 10.454, 5.496], [1.917, 5.953, 7.954], [3.85, 1.557, 8.706], [6.113, 4.17, 6.455], [2.34, 1.631, 12.377], [6.63, 7.492, 10.202], [10.435, 6.08, 12.754], [6.851, 1.82, 11.545], [1.891, 1.73, 6.349], [5.171, 9.845, 7.635], [2.212, 2.521, 11.007], [8.015, 0.734, 7.165], [0.844, 2.901, 6.853], [6.604, 5.242, 13.79], [9.223, 9.119, 5.998], [2.683, 10.059, 7.781], [0.941, 3.118, 8.467], [0.089, 8.549, 9.709], [7.585, 8.588, 9.49], [2.395, 0.167, 6.294], [2.444, 6.068, 12.022], [8.394, 9.082, 14.608], [8.362, 2.306, 6.986], [0.929, 0.88, 12.607], [4.749, 7.971, 5.577], [0.517, 7.113, 6.115], [4.431, 6.442, 5.962], [9.047, 8.198, 9.995], [0.293, 8.938, 8.114], [10.247, 2.019, 10.568], [5.069, 9.499, 6.036], [2.102, 5.809, 17.767], [6.126, 2.234, 19.321], [9.239, 0.322, 17.887], [3.713, 9.071, 21.724], [4.831, 7.323, 22.013], [6.196, 0.32, 23.485], [9.725, 5.473, 18.163], [3.712, 5.576, 21.725], [4.828, 0.322, 22.01], [0.69, 6.733, 16.078], [10.224, 3.719, 19.899], [7.494, 9.065, 23.114], [3.713, 2.074, 21.723], [0.013, 9.136, 17.758], [8.964, 5.569, 21.725], [6.24, 2.066, 21.527], [8.638, 0.316, 23.536], [5.83, 0.446, 16.85], [8.933, 3.529, 17.979], [2.246, 9.07, 23.118], [0.834, 5.394, 19.351], [3.389, 3.824, 23.537], [8.635, 0.828, 16.102], [4.936, 3.914, 19.897], [8.638, 3.814, 23.535], [4.828, 3.825, 22.011], [8.643, 7.318, 23.542], [7.491, 2.065, 23.111], [4.517, 1.737, 15.959], [5.259, 0.291, 19.703], [10.32, 0.333, 19.872], [2.243, 2.072, 23.113], [1.17, 9.191, 19.41], [0.947, 3.822, 23.487], [8.965, 9.065, 21.724], [9.194, 7.482, 17.836], [5.113, 5.616, 17.699], [10.082, 7.317, 22.016], [10.078, 3.817, 22.011], [0.994, 9.061, 21.534], [7.493, 5.566, 23.114], [6.389, 8.477, 15.476], [3.969, 10.124, 18.115], [3.395, 7.324, 23.544], [1.136, 2.054, 19.456], [0.122, 7.349, 19.752], [2.382, 0.519, 19.222], [7.939, 1.648, 18.709], [6.242, 9.064, 21.53], [6.201, 7.318, 23.487], [5.009, 7.118, 16.349], [5.237, 8.568, 17.79], [6.197, 3.82, 23.485], [2.243, 5.573, 23.117], [1.483, 4.246, 14.42], [0.99, 2.066, 21.529], [4.71, 2.49, 17.836], [7.07, 0.006, 15.336], [6.241, 5.568, 21.529], [2.782, 8.594, 18.588], [0.991, 5.566, 21.531], [2.2, 3.751, 19.218], [8.025, 9.247, 18.197], [3.389, 0.324, 23.535], [8.962, 2.065, 21.721], [7.633, 6.967, 19.068], [0.952, 7.317, 23.492], [0.947, 0.322, 23.486], [3.236, 0.4, 16.409], [6.192, 5.614, 19.444], [5.147, 7.27, 20.015], [10.079, 0.316, 22.012], [3.318, 3.486, 15.808], [6.017, 9.977, 12.161], [6.445, 8.734, 19.396], [3.64, 4.238, 17.912], [5.372, 2.263, 12.695], [1.94, 6.587, 16.585], [7.396, 3.585, 16.537], [7.754, 8.133, 15.3], [8.259, 4.057, 15.615], [9.584, 4.057, 15.976], [5.722, 6.006, 14.875], [3.086, 7.058, 16.001], [2.523, 3.495, 14.66], [10.462, 2.085, 17.841], [5.812, 1.32, 14.386], [8.027, 4.671, 14.404], [10.45, 5.483, 14.654], [8.336, 7.138, 16.057], [7.398, 3.989, 19.249], [5.738, 4.003, 13.241]]}, "structure_after_r2SCAN": {"cell_angstrom": [10.5, 10.5, 29.0], "elements": "Si O O Si O O Si O O O O O O O O O O O Si Si O Si O O O O Si Si O O Si O O Si Si O Si O Si Si O O O O Si Si O O O O O O O Si Si O O O Si Si Si O O Si O O O Si O O O Si O Hf Hf O Hf O O O Hf O O Hf O O O O O O Hf Hf Hf O O O O Hf O Hf Hf O O Hf Hf O O Hf O Hf Hf O Hf O Hf O Hf O O O O O Hf O O Hf O O O Hf O O O O O O O O O O O Hf O Hf O O Sc Sc Sc B O B B O O O B O O O Sc O O O", "tags": "11011001011100100110111101100100010001010000011110010010001101101000101011122212211221222112121122221112122112222112111122112212112121122122111211111111111111111111", "positions_angstrom": [[4.516, 9.736, 11.633], [3.443, 6.932, 9.789], [6.627, 9.704, 5.6], [10.34, 0.62, 11.41], [7.265, 6.254, 12.544], [6.718, 4.893, 7.794], [4.509, 2.993, 8.507], [5.869, 2.943, 9.36], [7.6, 8.615, 7.891], [3.044, 2.477, 13.604], [5.046, 5.875, 11.396], [7.322, 10.095, 9.923], [5.556, 5.339, 5.456], [1.045, 4.351, 6.117], [4.278, 9.82, 10.048], [8.348, 3.036, 8.457], [1.243, 9.675, 5.731], [7.349, 4.898, 10.294], [0.922, 6.028, 11.464], [0.204, 8.68, 6.507], [3.977, 8.283, 12.072], [7.334, 0.282, 11.376], [3.699, 0.586, 12.187], [0.858, 7.284, 10.387], [4.457, 6.346, 7.576], [8.864, 0.215, 11.964], [3.733, 6.812, 11.37], [7.862, 9.688, 6.676], [9.864, 2.401, 6.42], [0.734, 4.625, 10.606], [4.021, 10.445, 8.616], [7.293, 3.114, 6.008], [2.915, 6.08, 5.483], [0.923, 3.104, 10.113], [3.371, 5.82, 8.639], [4.822, 3.277, 6.927], [7.117, 3.914, 9.037], [0.443, 9.928, 10.492], [1.555, 5.878, 6.373], [6.621, 6.132, 11.074], [3.652, 4.265, 9.056], [3.831, 10.454, 5.496], [1.917, 5.953, 7.954], [3.85, 1.557, 8.706], [6.113, 4.17, 6.455], [2.386, 1.615, 12.338], [6.632, 7.489, 10.175], [10.45, 6.099, 12.711], [6.878, 1.794, 11.44], [1.891, 1.73, 6.349], [5.171, 9.845, 7.635], [2.253, 2.503, 10.97], [8.015, 0.734, 7.165], [0.844, 2.901, 6.853], [6.771, 5.202, 13.706], [9.223, 9.119, 5.998], [2.683, 10.059, 7.781], [0.941, 3.118, 8.467], [0.103, 8.539, 9.706], [7.616, 8.566, 9.482], [2.395, 0.167, 6.294], [2.475, 6.073, 12.026], [8.417, 9.021, 14.292], [8.362, 2.306, 6.986], [0.978, 0.871, 12.59], [4.749, 7.971, 5.577], [0.517, 7.113, 6.115], [4.431, 6.442, 5.962], [9.071, 8.139, 9.977], [0.293, 8.938, 8.114], [10.274, 2.029, 10.579], [5.069, 9.499, 6.036], [2.237, 5.734, 17.655], [6.229, 2.127, 19.152], [9.334, 0.216, 17.681], [3.829, 8.962, 21.546], [4.947, 7.214, 21.834], [6.312, 0.211, 23.307], [9.824, 5.36, 17.995], [3.828, 5.467, 21.546], [4.944, 0.212, 21.832], [0.782, 6.712, 16.045], [10.317, 3.599, 19.723], [7.61, 8.956, 22.935], [3.829, 1.964, 21.544], [0.129, 9.063, 17.568], [9.08, 5.46, 21.546], [6.356, 1.956, 21.348], [8.754, 0.206, 23.357], [5.86, 0.337, 16.638], [9.037, 3.414, 17.815], [2.362, 8.961, 22.939], [0.923, 5.289, 19.179], [3.505, 3.714, 23.358], [8.676, 0.715, 15.914], [5.029, 3.82, 19.712], [8.754, 3.705, 23.356], [4.944, 3.715, 21.832], [8.759, 7.208, 23.363], [7.607, 1.956, 22.933], [4.552, 1.666, 15.791], [5.366, 0.186, 19.527], [10.408, 0.23, 19.691], [2.359, 1.963, 22.934], [1.265, 9.096, 19.225], [1.063, 3.713, 23.308], [9.081, 8.956, 21.545], [9.342, 7.391, 17.608], [5.215, 5.535, 17.549], [10.198, 7.208, 21.838], [10.194, 3.708, 21.833], [1.11, 8.951, 21.355], [7.61, 5.457, 22.935], [6.522, 8.37, 15.353], [4.055, 10.052, 17.945], [3.511, 7.215, 23.365], [1.221, 1.944, 19.279], [0.22, 7.251, 19.562], [2.484, 0.422, 19.075], [8.024, 1.531, 18.517], [6.358, 8.954, 21.351], [6.317, 7.208, 23.308], [5.105, 7.043, 16.228], [5.326, 8.491, 17.634], [6.313, 3.711, 23.306], [2.359, 5.463, 22.938], [1.58, 4.292, 14.33], [1.106, 1.956, 21.35], [4.812, 2.379, 17.669], [7.113, -0.076, 15.128], [6.357, 5.458, 21.35], [2.867, 8.511, 18.386], [1.107, 5.457, 21.352], [2.281, 3.64, 19.057], [8.141, 9.13, 17.989], [3.505, 0.214, 23.357], [9.079, 1.955, 21.542], [7.727, 6.855, 18.803], [1.068, 7.207, 23.313], [1.064, 0.213, 23.308], [3.271, 0.339, 16.257], [6.318, 5.518, 19.266], [5.27, 7.165, 19.84], [10.195, 0.207, 21.833], [3.384, 3.455, 15.729], [6.066, 9.948, 12.125], [6.564, 8.632, 19.209], [3.763, 4.142, 17.81], [5.411, 2.288, 12.569], [2.058, 6.528, 16.491], [7.52, 3.496, 16.344], [7.875, 8.065, 15.056], [8.415, 3.957, 15.45], [9.733, 3.937, 15.83], [5.897, 5.895, 14.832], [3.185, 6.97, 15.851], [2.592, 3.513, 14.589], [10.552, 1.969, 17.66], [5.853, 1.295, 14.226], [8.212, 4.617, 14.254], [10.496, 5.493, 14.596], [8.556, 7.09, 15.777], [7.492, 3.866, 19.074], [5.916, 3.988, 13.103]]}, "run_times": ["melt and quench of 2 cells with the learned potential PET-MAD, 64 runs (164 atoms): 2,344 to 6,112 s each on 4 vCPUs (AMD EPYC, Intel Xeon).", "r²SCAN relaxation, 128 runs (164 atoms): 100 to 1,274 s each on 16 vCPUs (AMD EPYC, Intel Xeon).", "HSE06 single point, 4 runs (164 atoms): 484 to 896 s each on 16 vCPUs (AMD EPYC, Intel Xeon)."]}